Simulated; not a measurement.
{"subject": "Segregation of W in place of Si to the Σ5 (310)[001] symmetric tilt boundary of CoSi2 (fluorite)", "series": ["Guests in place of Si at the Σ5 (310)[001] symmetric tilt boundary of CoSi2 (fluorite), in which the guest changes", "W in place of Si at the grain boundaries of CoSi2 (fluorite), in which the boundary changes"], "method": "Plane-wave PAW r²SCAN, at a cutoff of 510 eV, with no spin–orbit coupling, zero-point energy or entropy. The periodic cell has 174 sites and one guest for every 0.89 nm² of the boundary, 8.4 Å from its images. Its size is fixed, and its second boundary, whose atoms are held, is 12.4 Å away. The learned potential PET-MAD proposed forms at the boundary from 142 starts. r²SCAN relaxed 7 of those forms, mostly the likeliest to be lowest. The perfect crystal, in a cell of 96 sites, was searched likewise. Throughout, the perfect crystal included, the guest replaces one Si atom. It may prefer another sort of site, which isn't compared here. A guest beside a vacancy wasn't tried, and a large one may lie lower there. Relaxations ran to 0.015 eV/Å, looser than the program's default, on 4 k-points with a Gaussian smearing of 0.25 eV. Each energy is a single point on 26 k-points, at a smearing of 0.15 eV, with a search for lower electronic states, extrapolated to no smearing. In those the program solves a few k-points and interpolates to the rest, which isn't its default, and the search's trials take a coarser mesh. The other cells' meshes are about as dense. The other methods are such single points on r²SCAN's lowest structures, scaled to their own volume of CoSi2: PBEsol (390 eV, lengths × 0.9993) and RPBE (390 eV, lengths × 1.0144). Neighbours are an element's atoms up to 1.25 times as far as its nearest. A segregation energy is a form's energy less that of the guest's lowest form in the perfect crystal, so a negative one means that the boundary binds it. Whether the guest would dissolve or precipitate isn't tested.", "known_errors": "In our tests on 6 cases in conducting compounds, twice the area moved the lowest segregation energy by 0.03 eV on average (3% of the mean size, and at most 0.05 eV), and the change in the work of separation by 0.02 eV on average (2% of the mean size, and at most 0.03 eV). Harder searches on other potentials found a form over 0.05 eV lower, in the bulk or at the boundary, in 1 of 20 random cases, and on the faces in 1 of 20. The wider cells were of NiAl, RuAl and TiN, the searches were in those, ZrN and TaN, and neither had a silicide or an antisite. ", "lab_check": "Too few measurements could be compared to pass or fail our segregation energies in conducting compounds. Against the only one, a loosely measured free energy in NiAl, r²SCAN bound the guest too strongly, by 438% of the measured size.", "clean_boundary": {"method": "r²SCAN", "crystal": "fluorite", "sigma": 5, "disorientation_deg": 36.87, "energy_J_m2": 1.29, "excess_volume_A": 0.22, "work_of_separation_J_m2": 3.41, "roomiest_hole_radius_A": 2.49, "roomiest_hole_radius_in_the_bulk_A": 2.3, "repeat_in_coincidence_cells": 2, "found_by": "A search of 6,984 trials on interatomic potentials, ranked by the learned PET-MAD, varied the grains' slide, the boundary's number of atoms and its repeat, at the crystal's composition. r²SCAN relaxed the lowest candidates, and this is the lowest of those that ended soundly, or the simplest that ties with it. Another form lies within 3% of its energy."}, "in_the_perfect_crystal": [{"form": "in place of Si", "r²SCAN": {"site_without_the_guest": {"neighbours": "4 Co at a mean 2.30 Å and 6 Si at a mean 2.66 Å", "Voronoi_volume_A3": 13.5}, "guest_to_neighbours_A": {"Co": [2.32, 2.32, 2.32, 2.32], "Si": [2.69, 2.69, 2.69, 2.69, 2.69, 2.69]}, "guest_Voronoi_volume_A3": 14.0, "largest_move_of_the_host_A": 0.04, "guest_Bader_charge_e": 0.88, "guest_Hirshfeld_moment_muB": 0.0}, "PBEsol": {"guest_Hirshfeld_moment_muB": 0.0}, "RPBE": {"guest_Hirshfeld_moment_muB": 0.0}}], "at_the_boundary": [{"form": "in place of Si, 0.8 Å from the plane", "such_places_per_nm2": 1.12, "r²SCAN": {"site_without_the_guest": {"neighbours": "3 Co at a mean 2.26 Å and 5 Si at a mean 2.59 Å", "Voronoi_volume_A3": 13.5}, "guest_off_that_site_A": 1.28, "guest_to_neighbours_A": {"Si": [2.44, 2.51, 2.53, 2.56, 2.56, 2.86, 2.94, 2.96], "Co": [2.56, 2.73, 2.78, 2.86, 3.02]}, "guest_Voronoi_volume_A3": 14.1, "largest_move_of_the_host_A": 0.55, "guest_Bader_charge_e": 0.5, "guest_Hirshfeld_moment_muB": 0.0, "segregation_energy_eV": -0.65}, "PBEsol": {"guest_Hirshfeld_moment_muB": 0.0}, "RPBE": {"guest_Hirshfeld_moment_muB": 0.0}}, {"form": "in place of Si, 1.8 Å from the plane", "such_places_per_nm2": 1.12, "r²SCAN": {"site_without_the_guest": {"neighbours": "4 Co at a mean 2.41 Å and 6 Si at a mean 2.73 Å", "Voronoi_volume_A3": 14.5}, "guest_to_neighbours_A": {"Co": [2.41, 2.41, 2.41, 2.56], "Si": [2.61, 2.67, 2.72, 2.74, 2.77, 2.98, 3.13, 3.18]}, "guest_Voronoi_volume_A3": 14.8, "largest_move_of_the_host_A": 0.14, "guest_Bader_charge_e": 0.83, "guest_Hirshfeld_moment_muB": 0.0, "segregation_energy_eV": -0.52}}, {"form": "in place of Si, 0.2 Å from the plane", "such_places_per_nm2": 1.12, "r²SCAN": {"site_without_the_guest": {"neighbours": "5 Co at a mean 2.46 Å and 5 Si at a mean 2.66 Å", "Voronoi_volume_A3": 13.6}, "guest_to_neighbours_A": {"Si": [2.46, 2.48, 2.65, 2.69, 2.87, 3.05], "Co": [2.46, 2.55, 2.57, 2.58, 2.66]}, "guest_Voronoi_volume_A3": 14.3, "largest_move_of_the_host_A": 0.28, "guest_Bader_charge_e": 0.66, "guest_Hirshfeld_moment_muB": 0.0, "segregation_energy_eV": -0.4}}, {"form": "in place of Si, 0.8 Å from the plane", "such_places_per_nm2": 1.12, "r²SCAN": {"site_without_the_guest": {"neighbours": "4 Co at a mean 2.29 Å and 3 Si at a mean 2.51 Å", "Voronoi_volume_A3": 13.7}, "guest_off_that_site_A": 1.4, "guest_to_neighbours_A": {"Si": [2.46, 2.49, 2.49, 2.58, 2.59, 2.68, 3.04], "Co": [2.58, 2.75, 2.8, 2.8, 2.86, 3.09]}, "guest_Voronoi_volume_A3": 14.0, "largest_move_of_the_host_A": 0.38, "guest_Bader_charge_e": 0.51, "guest_Hirshfeld_moment_muB": 0.0, "segregation_energy_eV": -0.29}}, {"form": "off its site, on the plane, with one Si site (the tightest) left empty 2.4 Å away", "such_places_per_nm2": 1.12, "r²SCAN": {"site_without_the_guest": {"neighbours": "4 Co at a mean 2.26 Å and 5 Si at a mean 2.59 Å", "Voronoi_volume_A3": 12.8}, "guest_off_that_site_A": 2.42, "guest_to_neighbours_A": {"Si": [2.51, 2.52, 2.52, 2.54, 2.58, 2.59, 2.64, 2.66], "Co": [2.74, 2.82, 2.84, 2.85, 2.92, 3.05]}, "guest_Voronoi_volume_A3": 13.2, "largest_move_of_the_host_A": 0.27, "guest_Bader_charge_e": 0.53, "guest_Hirshfeld_moment_muB": 0.0, "segregation_energy_eV": 0.01}}, {"form": "off its site, on the plane, with one Si site left empty 2.4 Å away", "such_places_per_nm2": 1.12, "r²SCAN": {"site_without_the_guest": {"neighbours": "4 Co at a mean 2.28 Å and 5 Si at a mean 2.60 Å", "Voronoi_volume_A3": 13.0}, "guest_off_that_site_A": 2.37, "guest_to_neighbours_A": {"Si": [2.51, 2.52, 2.52, 2.55, 2.56, 2.57, 2.62, 2.75], "Co": [2.77, 2.81, 2.83, 2.85, 2.92, 3.09]}, "guest_Voronoi_volume_A3": 13.3, "largest_move_of_the_host_A": 0.23, "guest_Bader_charge_e": 0.53, "guest_Hirshfeld_moment_muB": 0.0, "segregation_energy_eV": 0.11}}, {"form": "off its site, 3.3 Å from the plane, with one Si site (the roomiest) left empty 2.4 Å away", "such_places_per_nm2": 1.12, "r²SCAN": {"site_without_the_guest": {"neighbours": "1 Co at a mean 2.18 Å and 6 Si at a mean 2.53 Å", "Voronoi_volume_A3": 15.0}, "guest_off_that_site_A": 2.44, "guest_to_neighbours_A": {"Si": [2.38, 2.39, 2.39, 2.4, 2.59, 2.61, 2.63, 2.64], "Co": [2.72, 2.72, 2.73, 2.74, 2.86]}, "guest_Voronoi_volume_A3": 12.2, "largest_move_of_the_host_A": 0.21, "guest_Bader_charge_e": 0.12, "guest_Hirshfeld_moment_muB": 0.0, "segregation_energy_eV": 0.31}}], "lowest_form": {"segregation_energy_eV": {"r²SCAN": -0.65, "PBEsol": -0.57, "RPBE": -0.5}, "agreement": "The methods agree on the sign. In r²SCAN, PBEsol and RPBE the boundary binds the guest. They span 0.15 eV, or 23% of the largest."}, "cohesion": {"method": "The cell is parted at a weak cut, though not the weakest, by 13 Å of vacuum, with a dipole correction, and relaxed. The change in the work of separation is the guest's energy on the faces less that in its lowest form at the boundary (Rice and Wang's measure), so a positive one strengthens it and a negative one embrittles it. This is ideal brittle parting, with no plasticity, and it matters only as far as the guest gathers there. r²SCAN relaxed 3 of the potential's forms on the faces.", "lab_check": "Too few measurements could be compared to pass or fail our changes to cohesion in conducting compounds. r²SCAN had the right sign for 0 of 2 guests that mechanical tests find to strengthen NiAl's boundaries, or for 2 of 2 with the guest left where the cut finds it. No other compound was checked.", "doubts": ["Some of these results are doubtful; see the notes after them."], "with_the_guest_in_its_lowest_form_on_or_just_under_either_face": {"form": "2.2 Å beneath the outermost plane of a face, with one Si site left empty 2.3 Å away", "r²SCAN": {"site_without_the_guest": {"neighbours": "4 Si at a mean 2.47 Å"}, "guest_off_that_site_A": 2.27, "guest_to_neighbours_A": {"Si": [2.42, 2.43, 2.47, 2.47, 2.72, 2.72, 2.74, 2.75], "Co": [2.7, 2.74, 2.74, 2.78, 3.06]}, "guest_Voronoi_volume_A3": 13.9, "largest_move_of_the_host_A": 0.4, "guest_Bader_charge_e": 0.37, "guest_Hirshfeld_moment_muB": 0.0, "change_in_work_function_eV": -0.11, "segregation_energy_eV": -1.73}, "PBEsol": {"guest_Hirshfeld_moment_muB": 0.0}, "RPBE": {"guest_Hirshfeld_moment_muB": 0.0}, "change_in_work_of_separation_eV_per_guest": {"r²SCAN": -1.08, "PBEsol": -1.29, "RPBE": -1.1}, "at_this_coverage": {"r²SCAN": {"J_m2": -0.19, "percent_of_the_clean_work": -5.7}}, "agreement": "The methods agree on the sign. In r²SCAN, PBEsol and RPBE it lowers the work of this parting, which may not be the easiest. They span 0.21 eV, or 16% of the largest."}, "with_the_guest_left_where_that_cut_finds_it": {"form": "0.2 Å beneath the outermost plane of a face that ends in Co and Si, with one Si site left empty on the other face", "r²SCAN": {"site_without_the_guest": {"neighbours": "2 Co at a mean 2.25 Å and 3 Si at a mean 2.55 Å"}, "guest_to_neighbours_A": {"Si": [2.37, 2.45, 2.5, 2.54, 2.55], "Co": [2.51, 2.67, 2.81]}, "largest_move_of_the_host_A": 0.2, "guest_Bader_charge_e": 0.2, "guest_Hirshfeld_moment_muB": 0.07, "change_in_work_function_eV": -0.26, "segregation_energy_eV": 0.23}, "PBEsol": {"guest_Hirshfeld_moment_muB": 0.0}, "RPBE": {"guest_Hirshfeld_moment_muB": 0.0}, "change_in_work_of_separation_eV_per_guest": {"r²SCAN": 0.88, "PBEsol": 0.92, "RPBE": 0.87}, "at_this_coverage": {"r²SCAN": {"J_m2": 0.16, "percent_of_the_clean_work": 4.6}}, "agreement": "The methods agree on the sign. In r²SCAN, PBEsol and RPBE it raises the work of this parting, which isn't the easiest. They span 0.05 eV, or 5% of the largest."}, "notes_on_the_results": {"doubts": ["Relaxed again without the guest, the host of the lowest form on the faces ends in another form, 0.20 eV below the clean parted cell in r²SCAN. The guest's energies there count from that host. If it takes that form only once the guest has gone, they're too high by as much.", "In r²SCAN and RPBE, on the faces, the cell without the guest is magnetic, which may be an artefact.", "So its faces are metastable, and the value of a guest that disturbs them is unsure by up to about 0.6 eV."]}}, "structure": {"about": "The lowest form at the boundary, relaxed in r²SCAN, in Å, from the guest outwards. The boundary is normal to z.", "cell": [[10.631, 0.0, 0.0], [0.0, 8.405, 0.0], [0.0, 0.0, 24.816]], "atoms": "W 0.00 0.00 0.00; Si -1.06 -1.85 1.18; Si -0.75 2.12 -1.11; Si 1.63 -1.57 1.14; Si -2.54 0.01 0.25; Co 0.22 -2.44 -0.75; Si -1.07 1.04 2.08; Co 2.68 0.35 0.41; Co 0.32 2.56 1.04; Si 1.55 0.99 2.19; Co 0.20 -0.75 2.75; Si -1.03 -1.16 -2.50; Si 1.73 2.19 -0.97; Co -2.35 0.63 -1.80; Si 1.50 -1.32 -2.67; Co 2.74 0.40 -2.04; Si -1.06 1.26 -3.65; Co 0.37 2.91 -2.88; Si 1.55 1.19 -3.75; Si 1.49 -4.04 0.38; Co -2.67 3.27 -1.09; Si -1.15 -4.19 0.37; Si -3.87 -1.68 1.23; Co 0.18 -0.53 -4.41; Si -1.03 -3.81 -2.10; Si -3.83 0.97 2.10; Si 4.14 -1.50 1.20; Si -1.09 -2.42 3.72; Co -2.44 -3.29 2.05; Si 1.54 -3.81 -2.03; Si 4.53 -0.08 -0.75; Si -1.06 3.45 2.86; Si -3.70 -1.14 -2.59; Si -1.08 0.07 4.54; Si 1.57 -2.41 3.68; Si -4.27 1.71 -0.89; Co -2.41 1.77 3.69; Si 4.18 0.99 2.03; Si 1.55 3.47 2.86; Co 4.13 2.17 -0.92; Co 2.88 -3.26 1.94; Si 1.55 0.08 4.54; Co 2.89 1.82 3.76; Co -2.34 -2.79 -3.59; Si 4.19 -1.30 -2.79; Si -3.66 1.27 -3.61; Co 2.92 -3.00 -3.56; Si -3.84 -4.00 0.41; Si -3.84 -3.56 -2.07; Co -5.16 -2.17 -0.72; Si 4.25 1.31 -3.50; Co -5.04 2.62 1.17; Si -3.77 -2.42 3.74; Si -3.78 3.45 2.89; Si -1.07 -2.15 -5.39; Si -3.77 0.09 4.55; Co -5.13 -0.75 2.87; Si 1.60 -2.13 -5.29; Si 4.24 -4.16 0.37; Si -1.05 3.79 -4.51; Si -1.08 2.61 5.37; Si 4.18 -2.44 3.71; Co -2.41 -1.59 5.39; Co 0.25 -4.09 4.53; Si 4.26 -3.91 -1.99; Si 1.62 3.76 -4.56; Si 4.22 3.47 2.88; Co -2.38 2.12 -5.32; Si 4.20 0.11 4.56; Si 1.56 2.63 5.43; Si -1.08 0.39 -6.14; Co 0.24 0.91 6.22; Co 2.87 -1.59 5.41; Si 1.57 0.36 -6.13; Co -4.92 2.97 -2.79; Co 2.95 2.06 -5.30; Co -5.03 -0.43 -4.36; Si -3.73 -2.08 -5.30; Si -3.67 3.82 -4.49; Si -3.77 2.61 5.37; Si 4.25 -2.11 -5.27; Si -1.08 -3.27 6.24; Si -1.07 -0.78 7.06; Si -3.73 0.42 -6.13; Si 4.29 3.74 -4.48; Si 1.56 -3.27 6.28; Co 0.27 -3.81 -6.19; Si 1.59 -0.73 7.12; Si 4.21 2.64 5.43; Si 4.28 0.38 -6.12; Co -2.41 -1.28 -7.01; Co 2.93 -1.29 -6.98; Si -1.08 2.92 -7.04; Si 1.58 2.87 -6.98; Co 0.26 1.21 -7.83; Si -3.75 -3.26 6.24; Co -5.10 -4.10 4.56; Si -3.75 -0.74 7.04; Co -5.09 0.94 6.25; Si -1.13 1.71 7.87; Co -2.43 3.43 7.03; Si 4.23 -3.25 6.28; Si 1.50 1.79 7.91; Si 4.21 -0.73 7.09; Co 0.26 -2.41 7.98; Co 2.89 3.45 7.15; Si -3.73 2.92 -7.01; Si -1.08 -2.97 -7.87; Si 1.60 -2.96 -7.85; Si 4.27 2.91 -6.96; Si -1.09 -0.45 -8.69; Co -5.04 -3.78 -6.13; Si 1.60 -0.45 -8.68; Si -3.72 1.73 7.90; Co -2.41 -0.07 8.77; Si -3.73 -2.96 -7.83; Si 4.28 1.80 7.94; Co 2.90 0.19 8.85; Si 4.25 -2.96 -7.81; Co -5.07 1.24 -7.86; Si -3.72 -0.43 -8.67; Si -1.09 -4.10 8.66; Si 4.23 -0.45 -8.68; Co -5.02 -2.38 7.97; Co 0.26 -2.12 -9.55; Si -1.06 2.07 -9.52; Co -2.43 3.76 -8.74; Co 2.91 3.71 -8.62; Si 1.62 -1.53 9.59; Si 1.58 2.03 -9.51; Si 1.54 -4.18 8.87; Co 0.04 2.60 9.59; Si -1.05 -1.72 9.79; Si -3.71 -4.12 8.73; Si -1.01 0.73 10.33; Si -3.79 2.10 -9.57; Si 4.32 -4.14 8.71; Si 1.53 1.10 10.41; Si 4.25 -1.52 9.57; Si -3.69 -1.74 9.80; Si 4.22 2.04 -9.53; Co -2.43 0.41 -10.38; Co 2.91 0.34 -10.46; Co -5.03 -2.11 -9.51; Si -3.78 0.75 10.32; Si -1.04 -3.85 -10.37; Si 1.58 -3.88 -10.30; Co -4.96 2.62 9.67; Co 3.04 -3.28 10.36; Si 4.33 0.91 10.40; Si -0.99 -1.18 -11.23; Co -2.33 -3.55 10.52; Si 1.63 -1.39 -11.22; Co 0.22 2.88 -11.22; Co -2.43 2.30 11.19; Co 0.32 -0.65 11.66; Si 4.28 -3.83 -10.18; Si -3.78 -3.84 -10.40; Si -3.80 -1.20 -11.22; Si 1.25 -2.77 11.64; Co 1.63 3.35 11.46; Si 4.23 -1.41 -11.21; Si -1.11 1.23 -12.04; Si 1.53 1.25 -12.03; Si -0.61 3.71 11.61; Si 3.97 3.20 11.44; Si -3.74 1.27 -12.04; Co -5.02 -0.59 11.70; Si -2.35 -2.88 -12.23; Co 3.06 -3.34 -11.97; Si 4.31 1.06 -12.01; Co -5.21 2.96 -11.35; Si 4.84 -2.70 11.61; Si -4.17 3.87 11.56"}, "run_times": ["relaxations with the learned potential PET-MAD, which propose the guest's sites, 3 runs (96 to 174 atoms): 76 to 1,444 s each on 16 vCPUs (AMD EPYC).", "r²SCAN relaxation, 11 runs (96 to 174 atoms): 70 to 1,246 s each on 8 vCPUs (AMD EPYC, Intel Xeon).", "r²SCAN single point, with a search for lower electronic states, in the DFT code, 2 runs (96 atoms): 477 to 638 s each on 8 vCPUs (AMD EPYC).", "PBEsol stresses of the perfect crystal, for its lattice, in the DFT code (3 atoms): 6 s on 16 vCPUs (AMD EPYC).", "PBEsol single point, with a search for lower electronic states, in the DFT code, 2 runs (96 atoms): 176 to 206 s each on 8 vCPUs (AMD EPYC).", "RPBE stresses of the perfect crystal, for its lattice, in the DFT code (3 atoms): 6 s on 16 vCPUs (AMD EPYC).", "RPBE single point, with a search for lower electronic states, in the DFT code, 2 runs (96 atoms): 163 to 223 s each on 8 vCPUs (AMD EPYC).", "r²SCAN single point, with a search for lower electronic states, in the DFT code, 2 runs (174 atoms): 43 to 143 s each on one H200.", "r²SCAN single point, with a search for lower electronic states, in the DFT code, 7 runs (174 atoms): 803 to 2,518 s each on 16 vCPUs (AMD EPYC, Intel Xeon, Intel Xeon 6975P-C).", "PBEsol single point, with a search for lower electronic states, in the DFT code, 6 runs (174 atoms): 21 to 57 s each on one H100.", "RPBE single point, with a search for lower electronic states, in the DFT code, 6 runs (174 atoms): 24 to 62 s each on one H100.", "r²SCAN relaxation (174 atoms): 28 s on one H200.", "r²SCAN relaxation, 6 runs (174 atoms): 38 to 98 s each on one H100.", "r²SCAN single point, with a search for lower electronic states, in the DFT code, 3 runs (174 atoms): 154 to 182 s each on one H100."]}